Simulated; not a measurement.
{"series": "A molecule breaks one of a surface atom's bonds (the etchant: HX; the proton's relay: none; the surface: Si₀.₅Ge₀.₅(100)-(2×1), with one X on each dimer atom; the site: atom 55, (*GeX)(*Si)₂SiX; the bond: to *GeX (a dimer bond); the atom's end groups: X; the atom's bonds to the solid: 3)", "what_changes": "the halogen X", "about": "These values are gathered from the members' own records, and the series may have further members that aren't given here. A pair of members is compared in the methods that have both. The methods disagree on it if two put it in opposite orders, each by more than any stated margin, and it's otherwise too close to tell if one is within that margin. Signs are counted likewise. A percentage is null where the mean size is within the margin. Agreement between methods doesn't show that they're right.", "quantities": [{"quantity": "the barrier from the lowest earlier minimum on the surface to the saddle, in eV"}, {"quantity": "the largest rise on the whole way from the reactants to the products, any desorption included, in eV"}, {"quantity": "the saddle's energy from the gas, in eV"}, {"quantity": "the adsorption energy, in eV", "methods_and_checks": ["Plane-wave PAW DFT on slabs in VASP 6.6.1, with no zero-point terms. A learned potential proposed the structures, r²SCAN+rVV10 converged them, and any other method is a single point on those. Where 17 saddles from the same search were set against experiments, mostly for small molecules on silicon and metals, r²SCAN+rVV10's energy from the gas was off by 0.38 eV on average (70% of their mean size), and too low in 16. Against seven measured activation energies of eliminations from silanes, halodisilanes and germanes in the gas, r²SCAN+rVV10 with zero-point terms was off by 0.18 eV on average (8%), and missed our mark on the changes between like reactions (0.28 eV off, or about 100% of their mean size). On those molecules ωB97M-V (7%) and CCSD(T) (5%) met our marks. The highest step of one atom's removal didn't predict the measured activation energies of eight whole etches of Si and SiO₂, and missed our mark. Three of those, all by halogens or their atoms, had a stage for which no path to a stable product was found, and the other five were off by 0.8 eV on average (about 80%). These checks, and any counts of repeated searches, are from calculations in our DFT code, another code. The quickest 26 of 28 steps that were searched afresh in both codes had the same sort of outcome, though in one a search found only a part of the path. Their r²SCAN+rVV10 barriers and other energies differed by a mean 0.018 eV (under 2%), and by at most 0.05 eV but for two reaction energies (0.13 and 0.28 eV), whose searches probably found different products. The other 2 weren't compared. RPBE has no dispersion term, so can put a state that dispersion binds, as it does a large adsorbed molecule, far too high. The methods' agreement is therefore also counted without it. A value “on a cluster” is a hybrid's on the slab, corrected to the named method on a cluster that is cut from it, and so isn't independent of that hybrid's."], "agreement": {"margin": 0.03, "all methods but RPBE and ωB97M-V on a cluster": {"on_each_pair's_order": {"agree": 1, "disagree": 0}}, "all methods": {"on_each_pair's_order": {"agree": 1, "disagree": 0}}, "HSE06-D3(BJ) against r²SCAN+rVV10": {"on_each_pair's_order": {"agree": 1, "disagree": 0}, "mean_difference": 0.05, "mean_absolute_difference_as_percent_of_the_mean_size": 15.8}, "rev-vdW-DF2 against r²SCAN+rVV10": {"on_each_pair's_order": {"agree": 1, "disagree": 0}, "mean_difference": 0.045, "mean_absolute_difference_as_percent_of_the_mean_size": 11.8}, "RPBE against r²SCAN+rVV10": {"on_each_pair's_order": {"agree": 1, "disagree": 0}, "mean_difference": 0.335, "mean_absolute_difference_as_percent_of_the_mean_size": 88.2}, "ωB97M-V on a cluster against r²SCAN+rVV10": {"on_each_pair's_order": {"agree": 1, "disagree": 0}, "mean_difference": 0.05, "mean_absolute_difference_as_percent_of_the_mean_size": 13.2}}}, {"quantity": "the reaction energy, in eV", "methods_and_checks": ["Plane-wave PAW DFT on slabs in VASP 6.6.1, with no zero-point terms. A learned potential proposed the structures, r²SCAN+rVV10 converged them, and any other method is a single point on those. Where 17 saddles from the same search were set against experiments, mostly for small molecules on silicon and metals, r²SCAN+rVV10's energy from the gas was off by 0.38 eV on average (70% of their mean size), and too low in 16. Against seven measured activation energies of eliminations from silanes, halodisilanes and germanes in the gas, r²SCAN+rVV10 with zero-point terms was off by 0.18 eV on average (8%), and missed our mark on the changes between like reactions (0.28 eV off, or about 100% of their mean size). On those molecules ωB97M-V (7%) and CCSD(T) (5%) met our marks. The highest step of one atom's removal didn't predict the measured activation energies of eight whole etches of Si and SiO₂, and missed our mark. Three of those, all by halogens or their atoms, had a stage for which no path to a stable product was found, and the other five were off by 0.8 eV on average (about 80%). These checks, and any counts of repeated searches, are from calculations in our DFT code, another code. The quickest 26 of 28 steps that were searched afresh in both codes had the same sort of outcome, though in one a search found only a part of the path. Their r²SCAN+rVV10 barriers and other energies differed by a mean 0.018 eV (under 2%), and by at most 0.05 eV but for two reaction energies (0.13 and 0.28 eV), whose searches probably found different products. The other 2 weren't compared. RPBE has no dispersion term, so can put a state that dispersion binds, as it does a large adsorbed molecule, far too high. The methods' agreement is therefore also counted without it. A value “on a cluster” is a hybrid's on the slab, corrected to the named method on a cluster that is cut from it, and so isn't independent of that hybrid's."], "agreement": {"margin": 0.03, "all methods but RPBE and ωB97M-V on a cluster": {"on_each_pair's_order": {"agree": 1, "disagree": 0}}, "all methods": {"on_each_pair's_order": {"agree": 1, "disagree": 0}}, "HSE06-D3(BJ) against r²SCAN+rVV10": {"on_each_pair's_order": {"agree": 1, "disagree": 0}, "mean_difference": 0.14, "mean_absolute_difference_as_percent_of_the_mean_size": 12.4}, "rev-vdW-DF2 against r²SCAN+rVV10": {"on_each_pair's_order": {"agree": 1, "disagree": 0}, "mean_difference": 0.14, "mean_absolute_difference_as_percent_of_the_mean_size": 12.4}, "RPBE against r²SCAN+rVV10": {"on_each_pair's_order": {"agree": 1, "disagree": 0}, "mean_difference": 0.895, "mean_absolute_difference_as_percent_of_the_mean_size": 79.6}}}]}